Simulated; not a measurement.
{"formula": "La5Ir2Sb", "space_group": "I4/mcm", "property": "Mössbauer parameters", "of": {"nucleus": "121Sb"}, "method": {"name": "r²SCAN", "program": "dft", "known_error": "In our tests its isomer shifts missed 16 measured ones by 0.5 mm/s on average, and its quadrupole couplings missed 83 measured ones of various elements, three of them Sb's, by 10% in the median."}, "notes": ["The parameters are for atoms at rest. Velocities are for the γ ray of 37.13 keV. The coupling is eQVzz, for the ground level's tabulated quadrupole moment Q of −543 mb (Stone, IAEA, INDC(NDS)-0833, 2021).", "The hyperfine field rests on the calculated magnetic order, leaves out its orbital and dipolar parts, and isn't given as a value. At Sb in Pd₂MnSb it was 15% too large (Phys. Rev. C 13, OSTI 7362589).", "The isomer shift is against InSb, from the density at the nucleus by a straight line that is fitted to the measured shifts of 16 sites. In our tests that line put InSb itself at +0.47 mm/s, and not at zero. How well it ranks similar crystals hasn't been tested.", "Spin–orbit coupling is left out, which can move the gradients at and beside Ir and Sb. In our tests it moved some heavy elements' by next to nothing, and Bi's in Bi₂Se₃ by over half.", "The gradients are those of the magnetic state, whose order, uneven filling of the orbitals or slight distortion can give a site a gradient or an asymmetry that the structure's symmetry forbids."], "caution": "The crystal's structure or ground state is in some doubt; see the notes after the results.", "values": {"sites": {"Sb": {"isomer_shift_mm_per_s": 1.39, "quadrupole_coupling_mm_per_s": 0.43, "Vzz_1e21_V_per_m2": -0.98, "asymmetry": 0, "Vzz_axis": "along c (towards a neighbouring La)", "contact_hyperfine_field_T": null}}}, "structure": {"cell": {"a": 8.178, "c": 13.947}, "sites": [["La", "4c", 0, 0, 0], ["La", "16l", 0.1586, 0.6586, 0.133], ["Ir", "8h", 0.3579, 0.8579, 0], ["Sb", "4a", 0, 0, 0.25]], "relaxed_in": "r²SCAN", "starting_structure": "a calculated one from the Alexandria database"}, "ground_state": {"method": "r²SCAN", "program": "dft", "energy_above_hull_meV_per_atom": 23, "magnetic_order": "ferromagnetic", "kind_of_order_is_decided_in_this_method": false}, "notes_on_the_results": {"notes": ["At Sb the calculation gives a contact hyperfine field of −0.6 T, counted as positive along the crystal's net spin moment.", "By Löwdin's projections, Sb's valence shell holds 1.54 s and 3.87 p electrons, of which the p orbital along the axis of Vzz holds 1.28 electrons, and the two across it 1.30 each on average. These counts move charge from anions to cations, so they compare only between sites with like neighbours, and to about 0.03 electron. In our tests an imbalance of under 0.2 electron followed the gradient poorly. In a few test crystals an s electron was worth about −19 mm/s of shift, and a p electron +1.", "The remaining notes are on the crystal's structure and ground state.", "DFT often gives a metal weak moments that the real one lacks, so this one's may not be real."]}, "run_times": {"this_property": ["r²SCAN single point with electric field gradients, 2 runs (16 atoms, spin-polarised): 45 s (200 k-points) and 73 s (432 k-points) on 16 vCPUs (AMD EPYC).", "r²SCAN single point (16 atoms, 200 k-points, spin-polarised): 54 s on 16 vCPUs (AMD EPYC).", "Together these used 46 vCPU-minutes."]}}